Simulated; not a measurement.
{"fragment": "H", "formula": "H", "covered_by": "CO*, 12 in the cell, or 9.6 a nm²", "face": "tetragonal WSi₂(112)", "about": "Part of a network of reactions for the thermal atomic layer deposition of WSi2 on itself. The slab was cut from the crystal at rev-vdW-DF2's lattice (a = 3.226, c = 7.858 Å), and is 8.4 Å thick, with its lowest 57% of atoms held and Si outermost. In rev-vdW-DF2 it had the lowest surface energy of 19 endings of 9 low-index faces that aren't polar, each in its smallest cell, at chemical potentials midway between those of the film's equilibria with its two neighbouring solids. In rev-vdW-DF2's tests of this slab with Cl, CO and an adatom, a finer k-mesh than the energies' moved an energy of adsorption by up to 0.005 eV (0.3%), a wider cell (where the site was the same) by 0.04 eV (2.4%), and more held layers by 0.09 eV (5.5%), where the percentages are of those energies' mean size. Its outer atoms shift off their symmetric places, in patterns that lie within 0.02 eV a cell of one another. The film is taken to be this form of the crystal, though it may grow in another, or be amorphous.", "method": "Plane-wave PAW DFT in our DFT code. rev-vdW-DF2 made the structures and vibrations, from starts that learned potentials proposed, and r²SCAN+rVV10, optB88-vdW and RPBE are single points on those structures. optB88-vdW is close kin to rev-vdW-DF2, so their agreement shows little. RPBE has no dispersion, so it binds large fragments too weakly, to the slab and to each other. A star marks what is adsorbed. Energies are electronic, with no zero-point energy unless they say so. PET-MAD ran with D3 dispersion. The slab is W24Si60, with its lowest 48 atoms held, in a cell of 1.24 nm² by 25 Å, with a dipole correction. Its k-mesh is 2×2 shifted for structures and 3×3 for energies, which are extrapolated from a Gaussian smearing of 0.2 eV. Each energy had a search for lower electronic states. rev-vdW-DF2's also tested for a magnet, and the other methods have spin only where it found one. In a bond or a structure the slab's atoms are marked (s) and the layer's (l), and z is from the slab's highest atom under the layer alone. Atoms count as bonded within 1.22 times the sum of their covalent radii plus 0.1 Å, and hollows of different stacking aren't told apart. Wavenumbers are with the slab held still, so by the reduced mass the stretch of a bond to one of its atoms is too low, by up to about half where that atom is much the lighter. The layer is held still too, so the stretch of a heavy atom's bond to one of its light atoms can be several times too low. The layer's copies are spectators, and whatever the equation names is added to them. Every structure has that same count, which stay whole on the slab but are arranged anew, and its energy is taken against the layer alone, as its own search arranged it, which needn't be the lowest way. What is added can squeeze the spectators into the rest of a small cell, which can cost more than on a wide face at this coverage. Only a metal atom that is added, bare or in a complex, may bond to spectators, and not if one of its ligands is their like. Any other bond to one counts as another species, and so as another step. Whether such a layer would form, or last at a process's temperature, isn't tested here.", "the_layer_alone_in_rev-vdW-DF2": {"copies_by_their_bonds": {"C to 2 Si": 5, "C to 1 W": 3, "C to 1 Si and 1 W": 3, "C to 1 Si": 1}, "it_rebuilds_the_face": "It moves atoms of the slab by up to about 1.7 Å."}, "known_errors": ["Against 9 binding energies of H, O and small molecules on Ru, Rh and Ir, derived from measurements, the mean absolute error was 0.33 eV (29% of the mean size) in rev-vdW-DF2, 0.49 (43%) in r²SCAN+rVV10, 0.33 (29%) in optB88-vdW and 0.29 (25%) in RPBE. In rev-vdW-DF2, all of them were too strong. RPBE's error is mostly that of NH₃ and two alkanes, which it binds too weakly or not at all. In rev-vdW-DF2, 7 differences between them of over 0.2 eV (0.61 on average) were 25% off, and 100% had the right sign. So rev-vdW-DF2 missed our pass mark (0.2 eV and 25%, with differences under 50% off and 85% right in sign). Trends between faces are barely tested. No measured case had a halogen, a precursor or a large ligand, or was on Mo or a compound.", "That check is of clean faces. Among spectators only two values were checked, water's binding among O on Ru and CO's barrier to burning among O on Rh (with 0.44 of a layer, against the measured 0.5), and the mean absolute error was 0.18 eV (20% of the mean size) in rev-vdW-DF2, 0.33 (37%) in r²SCAN+rVV10, 0.18 (21%) in optB88-vdW and 0.27 (30%) in RPBE. These are too few for a pass.", "A lower arrangement may exist. A fragment that is no step's reactant has seldom had such a start.", "Of 161 random states and tops on covered faces, a search twice as long from another seed found one lower by over 0.1 eV for 29 (18%), by 1.12 eV at most, and only a higher one for 25. It found one for 1 of the 2 that had none.", "In 14 random cases with no spin in the narrower cells, VASP's r²SCAN+rVV10 gave the saddles' heights over their two ends within 0.008 eV of this program's on average (1.0% of their mean size), and 0.04 eV at worst."], "search": "The learned potential PET-MAD relaxed 124 starts, and then 64 changes to the lowest. Some were set aside, as one of the slab's atoms left its site (13 starts); two spectators came within bonding distance (10 starts); it bonded to a spectator (10 starts). Another learned potential relaxed the lowest again. DFT relaxed 5 of the proposed structures.", "reaction": "0.5 H2(g) → H*", "its_energy_eV": {"clean": {"rev-vdW-DF2": -0.57, "r²SCAN+rVV10": -0.68, "optB88-vdW": -0.58, "RPBE": -0.52}}, "in_rev-vdW-DF2": {"bonded": "H to 1 Si", "bonded_on_the_clean_face": "H to 1 Si", "bonds_to_the_slab_Å": {"H1–Si(s)": [1.49]}, "bader_charge_e": -0.57, "work_function_eV": {"the_layer_alone": 6.03, "with_it": 6.11}, "wavenumbers_cm-1": "546 893 2121", "to_the_nearest_spectators_Å": ["H1–C(l) 2.52", "H1–C(l) 2.54", "H1–O(l) 2.70"], "structure_Å": "H1 0.00 0.00 1.01; Si(s) -0.04 0.05 -0.48; C(l) -1.25 -2.11 0.45; C(l) 1.51 1.92 0.31; O(l) 2.43 -1.19 1.04"}, "doubts": ["Some of these results are doubtful; see the notes after them."], "notes_on_the_results": {"doubts": ["H*, with the layer, moves an atom of the slab by about 1.58 Å, so it doesn't simply lie on the face as that was cut.", "The layer itself may not last. In rev-vdW-DF2 a structure of it in which one of the slab's atoms left its site lay 1.03 eV lower, and was set aside."]}, "run_times": ["a search for a fragment's layers with the learned potential PET-MAD (140 atoms): 8,206 s on 16 vCPUs (AMD EPYC).", "anneals by molecular dynamics, and relaxations with a learned potential, and not DFT (108 atoms): 87 s on one shared H100.", "relaxations with a learned potential, and not DFT, 2 runs (108 to 109 atoms): 2 s each on one shared H100.", "rev-vdW-DF2 relaxation of a slab in our DFT code, 10 runs (108 to 109 atoms): 139 to 382 s each on 16 vCPUs (AMD EPYC, Intel Xeon).", "rev-vdW-DF2 single point on a slab in our DFT code, with a search for lower electronic states, 5 runs (108 to 109 atoms): 22 to 390 s each on 16 vCPUs (AMD EPYC, Intel Xeon).", "a search for a fragment's poses with the learned potential PET-MAD (85 atoms): 98 s on 16 vCPUs (AMD EPYC).", "a search for a fragment's poses among spectators with the learned potential PET-MAD (109 atoms): 952 s on 16 vCPUs (Intel Xeon).", "r²SCAN+rVV10 single point on a slab in our DFT code, with a search for lower electronic states, 3 runs (108 to 109 atoms): 120 to 195 s each on 16 vCPUs (AMD EPYC, Intel Xeon).", "optB88-vdW single point on a slab in our DFT code, with a search for lower electronic states, 3 runs (108 to 109 atoms): 51 to 67 s each on 16 vCPUs (AMD EPYC, Intel Xeon).", "RPBE single point on a slab in our DFT code, with a search for lower electronic states, 3 runs (108 to 109 atoms): 46 to 60 s each on 16 vCPUs (AMD EPYC, Intel Xeon).", "rev-vdW-DF2 force constants of an adsorbate by finite differences in our DFT code (109 atoms): 151 s on 16 vCPUs (Intel Xeon)."]}